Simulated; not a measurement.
{"subject": "Diffusion of Nb along the Σ11 (332)[1-10] symmetric tilt boundary of Mo (bcc)", "series": ["Solutes and the host's own atoms diffusing along the Σ11 (332)[1-10] symmetric tilt boundary of Mo (bcc), in which the moving element changes", "Diffusion of Nb along grain boundaries of Mo (bcc), in which the boundary changes", "Diffusion of Nb along the Σ11 (332)[1-10] symmetric tilt boundary of metals, in which the host changes"], "method": "Plane-wave PAW r²SCAN, at a cutoff of 450 eV, with no spin–orbit coupling, zero-point energy, tunnelling or entropy. The periodic cell has 152 sites and one defect, 10.3 Å from its images. Its size is fixed, as are the atoms at its second boundary, 13.0 Å away. The perfect crystal's cell has 128 sites, and meshes that are about as dense. A learned potential proposed the defect's forms and the hops between them, some of several atoms at once, within about 4.5 Å of the boundary. An optimiser of ours then relaxed on r²SCAN's forces the forms that might be lowest, and the forms and saddles of the lowest routes, aiming at 0.03 eV/Å, on 4 k-points and with a Gaussian smearing of 0.25 eV. Those runs had no spin. It passed by those of the host's hops that the potential, corrected by the case's DFT results, put about 0.3 eV or more under their route's top. Hops in which atoms pass from site to site in a ring round the cell were left out. Each relaxed hop was traced from end to end, in steps that move no atom by more than about 1 Å, so a short one may have no points but its ends and its top. No frequencies were calculated. Each energy is a single point on 24 k-points, with a search for lower electronic states, extrapolated from a smearing of 0.15 eV. There the program solves a few k-points and interpolates to the rest, and the search's trials take a coarser mesh. The other methods are such single points on r²SCAN's deciding structures, on 24 k-points, scaled to their own volume of Mo: PBEsol (300 eV, lengths × 0.9932) and RPBE (300 eV, lengths × 1.008). Lengths, charges and moments are r²SCAN's. A route is a chain of hops that carries Nb on without end, at least partly along the named direction, and its migration barrier is its highest point over that defect's lowest form. A guest and its vacancy or extra atom travel together, within about half the cell's width, so routes on which they part are left out. Each activation energy counts from the lowest state in its own cell, so where the boundary binds the mover it can have a higher one than the crystal and still carry more. An activation energy adds the cost of forming that defect from the lowest state of Nb in the same cell, with the host's atoms taken from or given to the perfect crystal.", "known_errors": "In random cases without a gap, a second search, twice as hard and on another potential, changed the easiest direction's value by 0.03 eV on average (2% of the mean value), and by over 0.1 eV in 4 of 32, and the other direction's by 0.02 eV on average (1% of the mean value), and by over 0.1 eV in 3 of 32. In tests, mostly of metals' grain boundaries, a new search in a cell of about twice the area changed the easiest direction's value by 0.15 eV on average (8% of the mean value), and by over 0.1 eV in 7 of 12, and the other direction's by 0.13 eV on average (6% of the mean value), and by over 0.1 eV in 3 of 11. One ordered boundary or interface at 0 K isn't a real one, which is more disordered and has many routes.", "lab_check": "This sort missed its lab check, of activation energies in metals. Differences between guests in one metal were off by 0.41 eV, or 148% of their measured size. Differences between metals' self-diffusion were off by 0.50 eV, or 54% of their measured size. Most guests' measurements are of the triple product, which includes segregation, and were compared with the route's top over the guest in the perfect crystal. The median of three of our higher-energy boundaries stood for a polycrystal. Each was taken in its easiest direction, though a real polycrystal needs the harder ones too.", "clean_boundary": {"method": "r²SCAN", "crystal": "bcc", "sigma": 11, "disorientation_deg": 50.48, "energy_J_m2": 1.934, "excess_volume_A": 0.22, "work_of_separation_J_m2": 4.58, "roomiest_hole_radius_A": 2.0, "roomiest_hole_radius_in_the_bulk_A": 1.76, "repeat_in_coincidence_cells": 1, "found_by": "A search of 5,443 trials on interatomic potentials, ranked by the learned PET-MAD, varied the grains' slide, the boundary's number of atoms and its repeat, at the crystal's composition. r²SCAN relaxed the lowest candidates, and this is the lowest of those that ended soundly, or the simplest that ties with it. Another form lies within 3% of its energy."}, "in_the_perfect_crystal": [{"defect": "Nb on a site", "searched": {"PET-MAD": {"starts": 5, "forms": 1}, "r²SCAN": {"forms": 1}}, "forms": [{"form": "A", "Nb": {"neighbours_A": {"Mo": [2.75, 2.75, 2.75, 2.75, 2.75, 2.75, 2.75, 2.75, 3.16, 3.16, 3.16, 3.16, 3.16, 3.16]}, "next_atom_beyond_those_A": 4.46, "Voronoi_volume_A3": 15.9, "from_the_nearest_Mo_site_A": 0.0, "Bader_charge_e": 0.69}, "over_the_lowest_form_eV": {"r²SCAN": 0.0}}], "lowest_form_over_the_lowest_state_of_Nb_here_eV": {"r²SCAN": 0.0, "PBEsol": 0.0, "RPBE": 0.0}}, {"defect": "Nb in place of Mo, with one Mo vacancy", "searched": {"PET-MAD": {"starts": 25, "forms": 5, "paths": 16}, "r²SCAN": {"forms": 5, "paths": 3, "further_tops_looked_at": 1}}, "forms": [{"form": "A", "Nb": {"neighbours_A": {"Mo": [2.74, 2.74, 2.74, 2.74, 2.75, 2.75, 2.75, 2.75, 3.16, 3.16, 3.16, 3.16, 3.19, 3.19]}, "next_atom_beyond_those_A": 4.46, "Voronoi_volume_A3": 15.9, "from_the_nearest_Mo_site_A": 0.0, "Bader_charge_e": 0.67}, "emptiest_Mo_site_before_it_was_emptied": {"neighbours_A": {"Mo": [2.73, 2.73, 2.73, 2.73, 2.73, 2.73, 2.73, 2.73, 3.15, 3.15, 3.15, 3.15, 3.15, 3.15]}, "next_atom_beyond_those_A": 4.46, "Voronoi_volume_A3": 15.6}, "nearest_atom_to_that_site_now_A": 2.71, "Nb_to_that_A": 6.3, "over_the_lowest_form_eV": {"r²SCAN": 0.0}}, {"form": "B", "Nb": {"neighbours_A": {"Mo": [2.74, 2.75, 2.75, 2.75, 2.75, 2.75, 2.75, 2.77, 3.16, 3.16, 3.16, 3.16, 3.16, 3.17]}, "next_atom_beyond_those_A": 4.46, "Voronoi_volume_A3": 16.0, "from_the_nearest_Mo_site_A": 0.0, "Bader_charge_e": 0.69}, "emptiest_Mo_site_before_it_was_emptied": {"neighbours_A": {"Mo": [2.73, 2.73, 2.73, 2.73, 2.73, 2.73, 2.73, 2.73, 3.15, 3.15, 3.15, 3.15, 3.15, 3.15]}, "next_atom_beyond_those_A": 4.46, "Voronoi_volume_A3": 15.6}, "nearest_atom_to_that_site_now_A": 2.7, "Nb_to_that_A": 5.22, "over_the_lowest_form_eV": {"r²SCAN": 0.01}}, {"form": "C", "Nb": {"neighbours_A": {"Mo": [2.75, 2.75, 2.75, 2.75, 2.75, 2.75, 2.75, 2.75, 3.15, 3.15, 3.15, 3.15, 3.17, 3.17]}, "next_atom_beyond_those_A": 4.45, "Voronoi_volume_A3": 15.9, "from_the_nearest_Mo_site_A": 0.01, "Bader_charge_e": 0.69}, "emptiest_Mo_site_before_it_was_emptied": {"neighbours_A": {"Mo": [2.73, 2.73, 2.73, 2.73, 2.73, 2.73, 2.73, 2.73, 3.15, 3.15, 3.15, 3.15, 3.15, 3.15]}, "next_atom_beyond_those_A": 4.46, "Voronoi_volume_A3": 15.6}, "nearest_atom_to_that_site_now_A": 2.7, "Nb_to_that_A": 4.44, "over_the_lowest_form_eV": {"r²SCAN": 0.02}}, {"form": "D", "Nb": {"neighbours_A": {"Mo": [2.72, 2.72, 2.72, 2.76, 2.77, 2.77, 2.82, 3.11, 3.11, 3.11, 3.2, 3.2, 3.2]}, "next_atom_beyond_those_A": 4.36, "Voronoi_volume_A3": 17.7, "from_the_nearest_Mo_site_A": 0.09, "Bader_charge_e": 0.72}, "emptiest_Mo_site_before_it_was_emptied": {"neighbours_A": {"Mo": [2.73, 2.73, 2.73, 2.73, 2.73, 2.73, 2.73, 2.73, 3.15, 3.15, 3.15, 3.15, 3.15, 3.15]}, "next_atom_beyond_those_A": 4.46, "Voronoi_volume_A3": 15.6}, "nearest_atom_to_that_site_now_A": 2.64, "Nb_to_that_A": 2.64, "over_the_lowest_form_eV": {"r²SCAN": 0.03}}], "lowest_form_over_the_lowest_state_of_Nb_here_eV": {"r²SCAN": 3.05, "PBEsol": 2.96, "RPBE": 2.75}, "main_hops": [{"hop": 1, "between_forms": ["D", "D"], "atoms_that_move_A": [["Nb", 2.55]], "Nb_at_the_top": {"neighbours_A": {"Mo": [2.69, 2.69, 2.69, 2.7, 2.7, 2.7]}, "next_atom_beyond_those_A": 3.38, "Voronoi_volume_A3": 19.8, "Bader_charge_e": 0.71}, "top_over_its_two_ends_eV": {"r²SCAN": [1.14, 1.14]}, "top_over_the_lowest_form_eV": {"r²SCAN": 1.17}}, {"hop": 2, "between_forms": ["D", "C"], "atoms_that_move_A": [["Mo", 2.68]], "Mo_at_the_top": {"neighbours_A": {"Mo": [2.65, 2.66, 2.66, 2.7, 2.71, 2.71]}, "next_atom_beyond_those_A": 3.19, "Voronoi_volume_A3": 19.3, "Bader_charge_e": 0.1}, "top_over_its_two_ends_eV": {"r²SCAN": [1.36, 1.37]}, "top_over_the_lowest_form_eV": {"r²SCAN": 1.39}}], "lowest_route_in_any_direction": {"hops_in_a_repeat": 7, "repeat_A": 2.74, "highest_hop": 2, "migration_barrier_eV": {"r²SCAN": 1.39, "PBEsol": 1.29, "RPBE": 1.23}}}, {"defect": "Nb as an interstitial, or on a site beside an interstitial Mo atom", "not_calculated": "The learned potential put this defect's forms, and any routes that it found, over 1 eV above another's."}], "at_the_boundary": [{"defect": "Nb on a site", "searched": {"PET-MAD": {"starts": 23, "forms": 7}, "r²SCAN": {"forms": 1}}, "forms": [{"form": "A", "Nb": {"height_A": 0.74, "neighbours_A": {"Mo": [2.7, 2.7, 2.89, 2.92, 2.92, 2.93, 2.93, 3.08, 3.09, 3.23, 3.24, 3.36]}, "next_atom_beyond_those_A": 3.38, "Voronoi_volume_A3": 18.4, "from_the_nearest_Mo_site_A": 0.22, "Bader_charge_e": 0.75}, "over_the_lowest_form_eV": {"r²SCAN": 0.0}}], "lowest_form_over_the_lowest_state_of_Nb_here_eV": {"r²SCAN": 0.0, "PBEsol": 0.0, "RPBE": 0.0}}, {"defect": "Nb in place of Mo, with one Mo vacancy", "searched": {"PET-MAD": {"starts": 188, "forms": 193, "paths": 653}, "r²SCAN": {"forms": 22, "paths": 11, "further_tops_looked_at": 31}}, "forms": [{"form": "A", "Nb": {"height_A": 0.71, "neighbours_A": {"Mo": [2.7, 2.83, 2.9, 2.93, 2.95, 3.0, 3.0, 3.1, 3.15, 3.24, 3.27, 3.39, 3.43, 3.44, 3.56]}, "next_atom_beyond_those_A": 4.3, "Voronoi_volume_A3": 19.8, "from_the_nearest_Mo_site_A": 0.28, "Bader_charge_e": 0.76}, "emptiest_Mo_site_before_it_was_emptied": {"height_A": 0.65, "neighbours_A": {"Mo": [2.53, 2.55, 2.66, 2.66, 2.66, 2.92, 2.92, 3.0, 3.0, 3.01, 3.01, 3.11]}, "next_atom_beyond_those_A": 4.18, "Voronoi_volume_A3": 15.6}, "nearest_atom_to_that_site_now_A": 2.32, "Nb_to_that_A": 2.53, "over_the_lowest_form_eV": {"r²SCAN": 0.0}}, {"form": "B", "Nb": {"height_A": 2.09, "neighbours_A": {"Mo": [2.73, 2.74, 2.84, 2.93, 2.95, 3.04, 3.08, 3.1, 3.12, 3.17, 3.22, 3.41]}, "next_atom_beyond_those_A": 3.43, "Voronoi_volume_A3": 19.6, "from_the_nearest_Mo_site_A": 0.5, "Bader_charge_e": 0.77}, "emptiest_Mo_site_before_it_was_emptied": {"height_A": 1.87, "neighbours_A": {"Mo": [2.53, 2.66, 2.67, 2.68, 2.71, 2.71, 2.81, 2.81, 3.09, 3.09, 3.11, 3.15]}, "next_atom_beyond_those_A": 3.78, "Voronoi_volume_A3": 15.5}, "nearest_atom_to_that_site_now_A": 2.16, "Nb_to_that_A": 2.41, "over_the_lowest_form_eV": {"r²SCAN": 0.24}}, {"form": "C", "Nb": {"height_A": 1.7, "neighbours_A": {"Mo": [2.49, 2.69, 2.69, 2.76, 2.84, 2.84, 2.89, 3.03, 3.18, 3.21, 3.21]}, "next_atom_beyond_those_A": 3.51, "Voronoi_volume_A3": 17.9, "from_the_nearest_Mo_site_A": 0.25, "Bader_charge_e": 0.66}, "emptiest_Mo_site_before_it_was_emptied": {"height_A": 0.65, "neighbours_A": {"Mo": [2.53, 2.55, 2.66, 2.66, 2.66, 2.92, 2.92, 3.0, 3.0, 3.01, 3.01, 3.11]}, "next_atom_beyond_those_A": 4.18, "Voronoi_volume_A3": 15.6}, "nearest_atom_to_that_site_now_A": 2.29, "Nb_to_that_A": 2.42, "over_the_lowest_form_eV": {"r²SCAN": 0.46}}, {"form": "D", "Nb": {"height_A": 0.53, "neighbours_A": {"Mo": [2.53, 2.64, 2.67, 2.74, 2.74, 2.89, 2.9, 2.9, 3.06, 3.06, 3.17]}, "next_atom_beyond_those_A": 4.06, "Voronoi_volume_A3": 16.5, "from_the_nearest_Mo_site_A": 0.12, "Bader_charge_e": 0.4}, "emptiest_Mo_site_before_it_was_emptied": {"height_A": 0.65, "neighbours_A": {"Mo": [2.53, 2.55, 2.66, 2.66, 2.66, 2.92, 2.92, 3.0, 3.0, 3.01, 3.01, 3.11]}, "next_atom_beyond_those_A": 4.18, "Voronoi_volume_A3": 15.6}, "nearest_atom_to_that_site_now_A": 2.36, "Nb_to_that_A": 2.87, "over_the_lowest_form_eV": {"r²SCAN": 0.83}}, {"form": "E", "Nb": {"height_A": 1.91, "neighbours_A": {"Mo": [2.54, 2.63, 2.65, 2.73, 2.74, 2.74, 2.97, 3.04, 3.04, 3.05, 3.07, 3.17]}, "next_atom_beyond_those_A": 3.92, "Voronoi_volume_A3": 16.2, "from_the_nearest_Mo_site_A": 0.13, "Bader_charge_e": 0.53}, "emptiest_Mo_site_before_it_was_emptied": {"height_A": 1.87, "neighbours_A": {"Mo": [2.53, 2.66, 2.67, 2.68, 2.71, 2.71, 2.81, 2.81, 3.09, 3.09, 3.11, 3.15]}, "next_atom_beyond_those_A": 3.78, "Voronoi_volume_A3": 15.5}, "nearest_atom_to_that_site_now_A": 2.13, "Nb_to_that_A": 4.46, "over_the_lowest_form_eV": {"r²SCAN": 1.01}}, {"form": "F", "Nb": {"height_A": 0.84, "neighbours_A": {"Mo": [2.53, 2.65, 2.69, 2.73, 2.73, 2.83, 2.83, 3.02, 3.08, 3.08, 3.14]}, "next_atom_beyond_those_A": 4.01, "Voronoi_volume_A3": 16.5, "from_the_nearest_Mo_site_A": 0.2, "Bader_charge_e": 0.38}, "emptiest_Mo_site_before_it_was_emptied": {"height_A": 1.87, "neighbours_A": {"Mo": [2.53, 2.66, 2.67, 2.68, 2.71, 2.71, 2.81, 2.81, 3.09, 3.09, 3.11, 3.15]}, "next_atom_beyond_those_A": 3.78, "Voronoi_volume_A3": 15.5}, "nearest_atom_to_that_site_now_A": 2.21, "Nb_to_that_A": 2.52, "over_the_lowest_form_eV": {"r²SCAN": 1.11}}, {"form": "G", "Nb": {"height_A": 2.0, "neighbours_A": {"Mo": [2.58, 2.61, 2.7, 2.75, 2.85, 2.87, 2.98, 3.09, 3.19, 3.21, 3.34]}, "next_atom_beyond_those_A": 3.8, "Voronoi_volume_A3": 19.3, "from_the_nearest_Mo_site_A": 0.36, "Bader_charge_e": 0.57}, "emptiest_Mo_site_before_it_was_emptied": {"height_A": 2.46, "neighbours_A": {"Mo": [2.71, 2.71, 2.72, 2.73, 2.74, 2.74, 2.78, 3.01, 3.01, 3.15, 3.16, 3.16, 3.25, 3.43]}, "next_atom_beyond_those_A": 4.18, "Voronoi_volume_A3": 16.5}, "nearest_atom_to_that_site_now_A": 2.44, "Nb_to_that_A": 2.44, "over_the_lowest_form_eV": {"r²SCAN": 1.59}}], "lowest_form_over_the_lowest_state_of_Nb_here_eV": {"r²SCAN": 1.63, "PBEsol": 1.7, "RPBE": 1.56}, "main_hops": [{"hop": 1, "between_forms": ["F", "C"], "atoms_that_move_A": [["Nb", 2.28]], "Nb_at_the_top": {"height_A": 0.95, "neighbours_A": {"Mo": [2.53, 2.59, 2.72, 2.72, 2.84, 2.98, 2.98, 3.0, 3.0]}, "next_atom_beyond_those_A": 3.62, "Voronoi_volume_A3": 18.5, "Bader_charge_e": 0.53}, "top_over_its_two_ends_eV": {"r²SCAN": [0.27, 0.91]}, "top_over_the_lowest_form_eV": {"r²SCAN": 1.38}}, {"hop": 2, "between_forms": ["B", "G"], "atoms_that_move_A": [["Nb", 2.13]], "Nb_at_the_top": {"height_A": 2.0, "neighbours_A": {"Mo": [2.64, 2.68, 2.68, 2.72, 2.83, 2.92, 3.03, 3.22]}, "next_atom_beyond_those_A": 3.4, "Voronoi_volume_A3": 20.3, "Bader_charge_e": 0.61}, "top_over_its_two_ends_eV": {"r²SCAN": [1.43, 0.08]}, "top_over_the_lowest_form_eV": {"r²SCAN": 1.67}}, {"hop": 3, "between_forms": ["F", "D"], "atoms_that_move_A": [["Mo", 2.04]], "Mo_at_the_top": {"height_A": 0.71, "neighbours_A": {"Nb": [2.54], "Mo": [2.65, 2.66, 2.74]}, "next_atom_beyond_those_A": 3.06, "Voronoi_volume_A3": 19.6, "Bader_charge_e": -0.01}, "top_over_its_two_ends_eV": {"r²SCAN": [0.78, 1.05]}, "top_over_the_lowest_form_eV": {"r²SCAN": 1.89}}, {"hop": 4, "between_forms": ["one that isn't listed", "one that isn't listed"], "atoms_that_move_A": [["Mo", 2.37]], "Mo_at_the_top": {"height_A": 2.01, "neighbours_A": {"Mo": [2.54, 2.68, 2.69, 2.69, 2.73, 3.0, 3.01]}, "next_atom_beyond_those_A": 3.29, "Voronoi_volume_A3": 19.9, "Bader_charge_e": 0.05}, "top_over_the_lowest_form_eV": {"r²SCAN": 1.94}}, {"hop": 5, "between_forms": ["one that isn't listed", "one that isn't listed"], "atoms_that_move_A": [["Mo", 2.37]], "Mo_at_the_top": {"height_A": 1.99, "neighbours_A": {"Mo": [2.56, 2.67, 2.68, 2.7, 2.74, 3.0, 3.01]}, "next_atom_beyond_those_A": 3.3, "Voronoi_volume_A3": 19.9, "Bader_charge_e": 0.05}, "top_over_the_lowest_form_eV": {"r²SCAN": 1.97}}, {"hop": 6, "between_forms": ["E", "G"], "atoms_that_move_A": [["Mo", 2.37]], "Mo_at_the_top": {"height_A": 2.0, "neighbours_A": {"Mo": [2.55, 2.65, 2.71, 2.71, 2.77, 2.97, 3.09], "Nb": [3.16]}, "next_atom_beyond_those_A": 3.35, "Voronoi_volume_A3": 19.9, "Bader_charge_e": 0.01}, "top_over_its_two_ends_eV": {"r²SCAN": [1.02, 0.44]}, "top_over_the_lowest_form_eV": {"r²SCAN": 2.03}}], "lowest_route_along_[1-10]": {"hops_in_a_repeat": 20, "repeat_A": {"[1-10]": 4.46, "[11-3]": 0.0}, "highest_hop": 6, "migration_barrier_eV": {"r²SCAN": 2.03, "PBEsol": 1.97, "RPBE": 1.84}}, "lowest_route_along_[11-3]": {"hops_in_a_repeat": 18, "repeat_A": {"[1-10]": 0.0, "[11-3]": 5.23}, "highest_hop": 3, "migration_barrier_eV": {"r²SCAN": 1.89, "PBEsol": 1.74, "RPBE": 1.71}}}, {"defect": "Nb as an interstitial, or on a site beside an interstitial Mo atom", "searched": {"PET-MAD": {"starts": 148, "forms": 113, "paths": 1227}, "r²SCAN": {"forms": 19, "paths": 14, "further_tops_looked_at": 74}}, "forms": [{"form": "A", "Nb": {"height_A": 0.59, "neighbours_A": {"Mo": [2.68, 2.68, 2.85, 2.85, 2.99, 2.99, 3.1, 3.13, 3.14, 3.17, 3.18, 3.29]}, "next_atom_beyond_those_A": 3.39, "Voronoi_volume_A3": 18.6, "from_the_nearest_Mo_site_A": 0.37, "Bader_charge_e": 0.82}, "Mo_atom_farthest_off_a_site": {"height_A": 0.86, "neighbours_A": {"Mo": [2.29, 2.38, 2.51, 2.67, 2.67, 2.78, 2.78, 2.88, 2.88]}, "next_atom_beyond_those_A": 3.1, "Voronoi_volume_A3": 14.1, "from_the_nearest_Mo_site_A": 1.78}, "Nb_to_that_A": 3.1, "host_atoms_well_off_their_sites": 2, "over_the_lowest_form_eV": {"r²SCAN": 0.0}}, {"form": "B", "Nb": {"height_A": 3.19, "neighbours_A": {"Mo": [2.63, 2.63, 2.66, 2.67, 2.73, 2.77, 2.77, 2.82, 3.1, 3.14, 3.25, 3.28]}, "next_atom_beyond_those_A": 3.34, "Voronoi_volume_A3": 15.8, "from_the_nearest_Mo_site_A": 0.09, "Bader_charge_e": 0.59}, "Mo_atom_farthest_off_a_site": {"height_A": 0.85, "neighbours_A": {"Mo": [2.29, 2.39, 2.51, 2.67, 2.67, 2.71, 2.72, 2.87, 2.88]}, "next_atom_beyond_those_A": 3.16, "Voronoi_volume_A3": 14.0, "from_the_nearest_Mo_site_A": 1.79}, "Nb_to_that_A": 3.97, "host_atoms_well_off_their_sites": 2, "over_the_lowest_form_eV": {"r²SCAN": 0.51}}, {"form": "C", "Nb": {"height_A": 1.42, "neighbours_A": {"Mo": [2.38, 2.54, 2.71, 2.71, 2.79, 2.85, 2.85, 3.0, 3.07, 3.07]}, "next_atom_beyond_those_A": 3.2, "Voronoi_volume_A3": 15.9, "from_the_nearest_Mo_site_A": 0.48, "Bader_charge_e": 0.58}, "Mo_atom_farthest_off_a_site": {"height_A": 0.88, "neighbours_A": {"Mo": [2.28, 2.53, 2.67, 2.67, 2.75, 2.75], "Nb": [2.38]}, "next_atom_beyond_those_A": 2.91, "Voronoi_volume_A3": 14.1, "from_the_nearest_Mo_site_A": 1.75}, "Nb_to_that_A": 2.38, "host_atoms_well_off_their_sites": 2, "over_the_lowest_form_eV": {"r²SCAN": 0.61}}, {"form": "D", "Nb": {"height_A": 0.1, "neighbours_A": {"Mo": [2.36, 2.54, 2.7, 2.7, 2.81, 2.82, 2.82, 2.96]}, "next_atom_beyond_those_A": 3.09, "Voronoi_volume_A3": 15.8, "from_the_nearest_Mo_site_A": 1.06, "Bader_charge_e": 0.56}, "Mo_atom_farthest_off_a_site": {"height_A": 2.21, "neighbours_A": {"Mo": [2.29, 2.55, 2.65, 2.66, 2.77, 2.77], "Nb": [2.36]}, "next_atom_beyond_those_A": 2.92, "Voronoi_volume_A3": 14.3, "from_the_nearest_Mo_site_A": 1.33}, "Nb_to_that_A": 2.36, "host_atoms_well_off_their_sites": 2, "over_the_lowest_form_eV": {"r²SCAN": 0.77}}, {"form": "E", "Nb": {"height_A": 0.67, "neighbours_A": {"Mo": [2.36, 2.38, 2.58, 2.77, 2.77, 2.78, 2.79, 2.79, 2.79]}, "next_atom_beyond_those_A": 3.2, "Voronoi_volume_A3": 14.6, "from_the_nearest_Mo_site_A": 1.72, "Bader_charge_e": 0.33}, "over_the_lowest_form_eV": {"r²SCAN": 1.03}}, {"form": "F", "Nb": {"height_A": 2.76, "neighbours_A": {"Mo": [2.42, 2.48, 2.64, 2.81, 2.88, 2.89, 2.94]}, "next_atom_beyond_those_A": 3.09, "Voronoi_volume_A3": 17.0, "from_the_nearest_Mo_site_A": 1.08, "Bader_charge_e": 0.57}, "Mo_atom_farthest_off_a_site": {"height_A": 1.17, "neighbours_A": {"Nb": [2.42], "Mo": [2.5, 2.56, 2.59, 2.63, 2.71, 2.89, 2.95, 2.96, 3.03]}, "next_atom_beyond_those_A": 3.2, "Voronoi_volume_A3": 14.7, "from_the_nearest_Mo_site_A": 1.53}, "Nb_to_that_A": 2.42, "host_atoms_well_off_their_sites": 4, "over_the_lowest_form_eV": {"r²SCAN": 1.08}}, {"form": "G", "Nb": {"height_A": 0.36, "neighbours_A": {"Mo": [2.25, 2.41, 2.64, 2.65, 2.82, 2.88, 2.92, 2.93, 3.02, 3.03]}, "next_atom_beyond_those_A": 3.4, "Voronoi_volume_A3": 15.4, "from_the_nearest_Mo_site_A": 1.33, "Bader_charge_e": 0.43}, "host_atoms_well_off_their_sites": 1, "over_the_lowest_form_eV": {"r²SCAN": 1.32}}], "lowest_form_over_the_lowest_state_of_Nb_here_eV": {"r²SCAN": 2.23, "PBEsol": 2.22, "RPBE": 2.09}, "main_hops": [{"hop": 1, "between_forms": ["one that isn't listed", "one that isn't listed"], "atoms_that_move_A": [["Mo", 1.16], ["Mo", 1.06]], "Mo_at_the_top": {"height_A": 1.8, "neighbours_A": {"Mo": [2.46, 2.5, 2.61, 2.69, 2.78, 2.79, 2.8, 2.85]}, "next_atom_beyond_those_A": 3.15, "Voronoi_volume_A3": 16.0, "Bader_charge_e": -0.11}, "top_over_the_lowest_form_eV": {"r²SCAN": 1.18}}, {"hop": 2, "between_forms": ["E", "C"], "atoms_that_move_A": [["Nb", 2.05], ["Mo", 1.44], ["Mo", 0.9]], "Nb_at_the_top": {"height_A": 1.06, "neighbours_A": {"Mo": [2.36, 2.41, 2.58, 2.59, 2.62, 2.86, 2.87, 2.95, 3.08, 3.08]}, "next_atom_beyond_those_A": 3.65, "Voronoi_volume_A3": 15.1, "Bader_charge_e": 0.35}, "top_over_its_two_ends_eV": {"r²SCAN": [0.17, 0.6]}, "top_over_the_lowest_form_eV": {"r²SCAN": 1.21}}, {"hop": 3, "between_forms": ["one that isn't listed", "F"], "atoms_that_move_A": [["Mo", 1.2], ["Mo", 1.14]], "Mo_at_the_top": {"height_A": 1.51, "neighbours_A": {"Mo": [2.63, 2.65, 2.67, 2.72, 2.74, 2.83, 2.85, 2.9, 3.09, 3.16, 3.19, 3.27]}, "next_atom_beyond_those_A": 3.66, "Voronoi_volume_A3": 16.7, "Bader_charge_e": -0.02}, "top_over_the_lowest_form_eV": {"r²SCAN": 1.25}}, {"hop": 4, "between_forms": ["B", "F"], "atoms_that_move_A": [["Nb", 1.86], ["Mo", 1.44], ["Mo", 1.36]], "Nb_at_the_top": {"height_A": 3.0, "neighbours_A": {"Mo": [2.57, 2.61, 2.61, 2.61, 2.73, 2.78, 2.94, 2.99, 3.17]}, "next_atom_beyond_those_A": 3.24, "Voronoi_volume_A3": 16.7, "Bader_charge_e": 0.54}, "top_over_its_two_ends_eV": {"r²SCAN": [0.77, 0.2]}, "top_over_the_lowest_form_eV": {"r²SCAN": 1.28}}, {"hop": 5, "between_forms": ["E", "G"], "atoms_that_move_A": [["Mo", 0.86], ["Nb", 0.85]], "Nb_at_the_top": {"height_A": 0.36, "neighbours_A": {"Mo": [2.25, 2.41, 2.64, 2.65, 2.82, 2.88, 2.92, 2.93, 3.02, 3.03]}, "next_atom_beyond_those_A": 3.4, "Voronoi_volume_A3": 15.4, "Bader_charge_e": 0.43}, "top": "Its higher end, as no barrier was found between the two.", "top_over_its_two_ends_eV": {"r²SCAN": [0.28, 0.0]}, "top_over_the_lowest_form_eV": {"r²SCAN": 1.32}}, {"hop": 6, "between_forms": ["D", "G"], "atoms_that_move_A": [["Mo", 1.15]], "Mo_at_the_top": {"height_A": 2.51, "neighbours_A": {"Mo": [2.51, 2.52, 2.64, 2.64, 2.78, 2.95, 2.96, 3.09, 3.09, 3.15, 3.15, 3.17]}, "next_atom_beyond_those_A": 3.59, "Voronoi_volume_A3": 16.6, "Bader_charge_e": 0.02}, "top_over_its_two_ends_eV": {"r²SCAN": [0.61, 0.06]}, "top_over_the_lowest_form_eV": {"r²SCAN": 1.37}}], "lowest_route_along_[1-10]": {"hops_in_a_repeat": 12, "repeat_A": {"[1-10]": 4.46, "[11-3]": 0.0}, "highest_hop": 4, "migration_barrier_eV": {"r²SCAN": 1.28, "PBEsol": 1.18, "RPBE": 1.15}}, "lowest_route_along_[11-3]": {"hops_in_a_repeat": 12, "repeat_A": {"[1-10]": 0.0, "[11-3]": 5.22}, "highest_hop": 6, "migration_barrier_eV": {"r²SCAN": 1.37, "PBEsol": 1.36, "RPBE": 1.31}}}], "result": {"in the perfect crystal": {"carried_in_r²SCAN_by": "Nb in place of Mo, with one Mo vacancy", "activation_energy_eV": {"r²SCAN": 4.44, "PBEsol": 4.26, "RPBE": 3.98}}, "along [1-10]": {"carried_in_r²SCAN_by": "Nb as an interstitial, or on a site beside an interstitial Mo atom", "activation_energy_eV": {"r²SCAN": 3.52, "PBEsol": 3.4, "RPBE": 3.24}}, "along [11-3]": {"carried_in_r²SCAN_by": "Nb in place of Mo, with one Mo vacancy", "activation_energy_eV": {"r²SCAN": 3.52, "PBEsol": 3.44, "RPBE": 3.26}}, "segregation_energy_eV_negative_if_bound": {"r²SCAN": -0.22, "PBEsol": -0.19, "RPBE": -0.18}, "easiest_top_over_the_lowest_state_in_the_perfect_crystal_eV": {"r²SCAN": 3.3, "PBEsol": 3.22, "RPBE": 3.07}, "easiest_direction_less_the_perfect_crystal_eV": {"r²SCAN": -0.93, "PBEsol": -0.85, "RPBE": -0.74}, "agreement": "The methods agree on the sign. In r²SCAN, PBEsol and RPBE the activation energy is lower along the boundary. They span 0.19 eV, or 20% of the largest.", "with_the_segregation_energy_counted": {"about": "That difference plus the segregation energy is the change in the activation energy of the flux of Nb, while it's dilute and in equilibrium with the perfect crystal. A strongly bound one soon fills its sites, and then gains less.", "easiest_direction_less_the_perfect_crystal_eV": {"r²SCAN": -1.14, "PBEsol": -1.04, "RPBE": -0.92}, "agreement": "The methods agree on the sign. In r²SCAN, PBEsol and RPBE that flux has a lower activation energy along the boundary. They span 0.22 eV, or 19% of the largest."}, "log10_rates": {"about": "The common logarithm of (kT/h) exp(−E/kT), per second, with that activation energy as E. The prefactor is assumed, and entropies and correlation are left out, so it may be off by a few powers of ten.", "at_100_C": {"easiest direction": {"r²SCAN": -34.7, "PBEsol": -33.0, "RPBE": -30.9, "spread": 3.8}, "perfect crystal": {"r²SCAN": -47.1, "PBEsol": -44.6, "RPBE": -40.9, "spread": 6.2}}, "at_400_C": {"easiest direction": {"r²SCAN": -13.2, "PBEsol": -12.3, "RPBE": -11.1, "spread": 2.1}, "perfect crystal": {"r²SCAN": -20.1, "PBEsol": -18.7, "RPBE": -16.7, "spread": 3.4}}}}, "structures": {"of": "Nb as an interstitial, or on a site beside an interstitial Mo atom, at the boundary, relaxed in r²SCAN", "cell_A": [[8.9117, 5.225, 0.0], [-8.9117, 5.225, 0.0], [0.0, 0.0, 25.9668]], "boundary_at_z_A": 12.98, "symbols": "Mo Mo Mo Mo Mo Mo Mo Mo Mo Mo Mo Mo Mo Mo Mo Mo Mo Mo Mo Mo Mo Mo Mo Mo Mo Mo Mo Mo Mo Mo Mo Mo Mo Mo Mo Mo Mo Mo Mo Mo Mo Mo Mo Mo Mo Mo Mo Mo Mo Mo Mo Mo Mo Mo Mo Mo Mo Mo Mo Mo Mo Mo Mo Mo Mo Mo Mo Mo Mo Mo Mo Mo Mo Mo Mo Mo Mo Mo Mo Mo Mo Mo Mo Mo Mo Mo Mo Mo Mo Mo Mo Mo Mo Mo Mo Mo Mo Mo Mo Mo Mo Mo Mo Mo Mo Mo Mo Mo Mo Mo Mo Mo Mo Mo Mo Mo Mo Mo Mo Mo Mo Mo Mo Mo Mo Mo Mo Mo Mo Mo Mo Mo Mo Mo Mo Mo Mo Mo Mo Mo Mo Mo Mo Mo Mo Mo Mo Mo Mo Mo Mo Mo Nb", "lowest_form_A": [[-4.46, 6.32, 0.65], [-2.23, 10.14, 0.96], [-4.46, 8.68, 1.87], [-4.46, 6.07, 24.1], [-2.23, 7.52, 25.01], [-4.46, 8.94, 25.31], [0.0, 1.1, 0.65], [2.23, 4.91, 0.96], [0.0, 3.46, 1.87], [0.0, 0.85, 24.1], [2.23, 2.3, 25.01], [0.0, 3.71, 25.31], [0.0, 6.32, 0.65], [2.23, 10.14, 0.96], [0.0, 8.68, 1.87], [0.0, 6.07, 24.1], [2.23, 7.52, 25.01], [0.0, 8.94, 25.31], [4.46, 6.32, 0.65], [6.68, 10.14, 0.96], [4.46, 8.68, 1.87], [4.46, 6.07, 24.1], [6.68, 7.52, 25.01], [4.46, 8.94, 25.31], [-2.23, 7.25, 2.44], [-4.46, 5.81, 3.14], [-2.23, 9.62, 3.76], [-4.45, 8.19, 4.47], [-2.23, 6.78, 5.12], [-4.45, 5.35, 5.79], [-2.22, 9.13, 6.45], [-4.44, 7.71, 7.14], [-2.23, 6.29, 7.82], [-4.47, 10.08, 8.43], [-2.22, 8.66, 9.19], [-4.45, 7.21, 9.81], [-2.22, 5.75, 10.59], [-4.54, 9.49, 11.03], [-2.22, 7.82, 12.78], [-4.52, 6.66, 12.34], [-4.48, 9.33, 13.67], [-2.22, 5.56, 14.1], [-4.46, 7.0, 14.89], [-2.22, 8.4, 15.54], [-4.48, 9.86, 16.21], [-2.23, 6.05, 16.83], [-4.46, 7.48, 17.52], [-2.23, 8.9, 18.19], [-4.46, 10.34, 18.86], [-2.23, 6.54, 19.52], [-4.46, 7.96, 20.18], [-2.23, 9.39, 20.86], [-4.46, 5.58, 21.5], [-2.23, 7.02, 22.21], [-4.46, 8.43, 22.83], [-2.23, 9.87, 23.54], [2.23, 2.03, 2.44], [0.0, 0.59, 3.13], [2.22, 4.4, 3.76], [0.0, 2.97, 4.47], [2.24, 1.55, 5.12], [0.02, 0.11, 5.77], [2.23, 3.91, 6.45], [0.02, 2.5, 7.11], [2.24, 1.05, 7.81], [0.01, 4.87, 8.46], [2.24, 3.41, 9.14], [0.06, 2.04, 9.76], [2.25, 0.55, 10.5], [0.04, 4.32, 11.06], [2.2, 2.88, 12.02], [-2.22, -0.21, 12.13], [0.01, 4.16, 13.62], [2.22, 0.31, 14.03], [0.03, 1.81, 14.86], [2.23, 3.19, 15.47], [0.02, 4.64, 16.18], [2.23, 0.82, 16.81], [0.01, 2.27, 17.52], [2.23, 3.68, 18.17], [0.0, 5.11, 18.84], [2.23, 1.31, 19.51], [0.0, 2.74, 20.18], [2.23, 4.16, 20.86], [0.0, 0.36, 21.5], [2.23, 1.79, 22.2], [0.0, 3.2, 22.83], [2.23, 4.64, 23.53], [2.23, 7.25, 2.44], [0.0, 5.81, 3.14], [2.23, 9.63, 3.76], [-0.0, 8.19, 4.47], [2.22, 6.77, 5.12], [0.0, 5.35, 5.79], [2.23, 9.14, 6.45], [-0.01, 7.71, 7.14], [2.22, 6.27, 7.81], [0.02, 10.08, 8.43], [2.23, 8.63, 9.14], [-0.0, 7.21, 9.81], [2.21, 5.78, 10.5], [0.1, 9.49, 11.03], [2.27, 8.1, 12.02], [0.07, 6.66, 12.33], [0.03, 9.34, 13.67], [2.24, 5.54, 14.03], [0.01, 7.0, 14.88], [2.23, 8.42, 15.47], [0.02, 9.86, 16.21], [2.23, 6.05, 16.81], [0.01, 7.48, 17.52], [2.23, 8.91, 18.17], [0.01, 10.34, 18.86], [2.23, 6.54, 19.51], [0.0, 7.96, 20.18], [2.23, 9.39, 20.86], [0.0, 5.58, 21.5], [2.23, 7.02, 22.2], [0.0, 8.43, 22.83], [2.23, 9.87, 23.53], [6.68, 7.25, 2.43], [4.45, 5.81, 3.13], [6.68, 9.63, 3.76], [4.45, 8.2, 4.47], [6.68, 6.78, 5.08], [4.44, 5.34, 5.77], [6.69, 9.17, 6.45], [4.45, 7.73, 7.11], [6.69, 6.31, 7.66], [4.46, 10.09, 8.46], [6.69, 8.73, 9.16], [4.41, 7.26, 9.76], [6.69, 6.01, 10.07], [4.43, 9.54, 11.06], [0.02, 1.43, 12.3], [4.44, 6.65, 12.3], [4.45, 9.38, 13.62], [6.69, 5.66, 14.42], [4.43, 7.04, 14.86], [6.69, 8.46, 15.52], [4.45, 9.87, 16.18], [6.68, 6.07, 16.9], [4.45, 7.49, 17.52], [6.68, 8.92, 18.18], [4.46, 10.33, 18.84], [6.68, 6.54, 19.53], [4.45, 7.96, 20.18], [6.68, 9.39, 20.86], [4.45, 5.58, 21.5], [6.68, 7.02, 22.21], [4.46, 8.43, 22.83], [6.68, 9.87, 23.53], [6.69, 8.11, 12.4]], "top_of_the_easiest_route_A": [[-4.46, 6.32, 0.65], [-2.23, 10.14, 0.96], [-4.46, 8.68, 1.87], [-4.46, 6.07, 24.1], [-2.23, 7.52, 25.01], [-4.46, 8.94, 25.31], [0.0, 1.1, 0.65], [2.23, 4.91, 0.96], [0.0, 3.46, 1.87], [0.0, 0.85, 24.1], [2.23, 2.3, 25.01], [0.0, 3.71, 25.31], [0.0, 6.32, 0.65], [2.23, 10.14, 0.96], [0.0, 8.68, 1.87], [0.0, 6.07, 24.1], [2.23, 7.52, 25.01], [0.0, 8.94, 25.31], [4.46, 6.32, 0.65], [6.68, 10.14, 0.96], [4.46, 8.68, 1.87], [4.46, 6.07, 24.1], [6.68, 7.52, 25.01], [4.46, 8.94, 25.31], [-2.23, 7.24, 2.43], [-4.46, 5.8, 3.14], [-2.24, 9.61, 3.76], [-4.46, 8.18, 4.46], [-2.24, 6.76, 5.12], [-4.46, 5.32, 5.78], [-2.25, 9.1, 6.43], [-4.44, 7.7, 7.14], [-2.27, 6.3, 7.82], [-4.44, 10.04, 8.46], [-2.27, 8.66, 9.27], [-4.58, 7.06, 9.79], [-2.2, 5.75, 10.62], [-4.61, 9.28, 11.05], [-2.21, 7.92, 12.74], [-4.45, 6.62, 12.34], [-4.44, 9.43, 13.64], [-2.19, 5.63, 14.13], [-4.42, 7.07, 14.88], [-2.19, 8.46, 15.52], [-4.43, 9.91, 16.21], [-2.19, 6.1, 16.84], [-4.43, 7.52, 17.53], [-2.2, 8.94, 18.19], [-4.44, 10.36, 18.86], [-2.21, 6.57, 19.52], [-4.44, 7.98, 20.18], [-2.22, 9.41, 20.86], [-4.45, 5.6, 21.5], [-2.22, 7.03, 22.21], [-4.45, 8.44, 22.84], [-2.22, 9.88, 23.53], [2.22, 2.02, 2.43], [-0.01, 0.58, 3.14], [2.22, 4.39, 3.76], [-0.01, 2.95, 4.48], [2.22, 1.53, 5.1], [-0.02, 0.09, 5.77], [2.22, 3.91, 6.42], [-0.0, 2.45, 7.19], [2.24, 1.04, 7.68], [0.01, 4.85, 8.44], [2.3, 3.56, 9.09], [-1.63, 1.44, 10.11], [2.39, -0.09, 11.64], [-0.07, 4.07, 10.9], [2.25, 2.84, 12.69], [0.04, 1.42, 12.37], [0.05, 4.24, 13.48], [2.26, 0.41, 14.23], [0.04, 1.86, 14.89], [2.24, 3.26, 15.5], [0.04, 4.69, 16.17], [2.26, 0.87, 16.86], [0.03, 2.3, 17.53], [2.25, 3.72, 18.18], [0.02, 5.14, 18.85], [2.24, 1.34, 19.52], [0.02, 2.76, 20.18], [2.24, 4.19, 20.86], [0.01, 0.38, 21.51], [2.24, 1.81, 22.21], [0.01, 3.21, 22.84], [2.23, 4.65, 23.53], [2.22, 7.24, 2.43], [-0.01, 5.8, 3.14], [2.22, 9.62, 3.76], [-0.01, 8.17, 4.46], [2.21, 6.76, 5.12], [-0.01, 5.32, 5.79], [2.21, 9.1, 6.44], [-0.02, 7.67, 7.14], [2.22, 6.29, 7.81], [-0.05, 9.98, 8.36], [2.24, 8.64, 9.26], [-0.02, 7.09, 9.75], [2.18, 5.68, 10.65], [0.03, 9.35, 10.94], [2.3, 7.96, 12.71], [0.04, 6.65, 12.29], [0.05, 9.43, 13.58], [2.28, 5.64, 14.12], [0.04, 7.07, 14.84], [2.27, 8.46, 15.51], [0.03, 9.9, 16.21], [2.25, 6.09, 16.84], [0.03, 7.52, 17.52], [2.25, 8.94, 18.19], [0.02, 10.36, 18.86], [2.24, 6.57, 19.52], [0.02, 7.98, 20.18], [2.24, 9.41, 20.86], [0.01, 5.6, 21.5], [2.24, 7.03, 22.21], [0.01, 8.44, 22.84], [2.23, 9.87, 23.54], [6.68, 7.25, 2.43], [4.45, 5.8, 3.13], [6.68, 9.61, 3.76], [4.44, 8.18, 4.46], [6.67, 6.76, 5.09], [4.43, 5.32, 5.78], [6.67, 9.14, 6.41], [4.42, 7.7, 7.12], [6.64, 6.26, 7.67], [4.4, 10.06, 8.45], [6.64, 8.8, 9.04], [4.47, 7.08, 9.74], [6.62, 5.04, 11.73], [4.67, 9.27, 11.01], [6.74, 8.05, 12.8], [4.54, 6.64, 12.31], [4.51, 9.43, 13.6], [6.73, 5.64, 14.26], [4.48, 7.07, 14.87], [6.73, 8.49, 15.51], [4.49, 9.9, 16.2], [6.71, 6.1, 16.87], [4.48, 7.53, 17.53], [6.71, 8.95, 18.18], [4.48, 10.37, 18.86], [6.7, 6.57, 19.53], [4.47, 7.98, 20.18], [6.7, 9.41, 20.86], [4.47, 5.6, 21.5], [6.69, 7.03, 22.21], [4.46, 8.44, 22.84], [6.69, 9.88, 23.53], [1.1, 1.47, 9.99]]}, "run_times": ["search for forms and paths on the learned potential PET-MAD, 33 runs (127 to 153 atoms): 2 to 3,672 s each on 8 vCPUs (AMD EPYC, Intel Xeon).", "search for forms and paths on the learned potential PET-MAD, 2 runs (151 to 153 atoms): 1,553 to 6,718 s each on 16 vCPUs (AMD EPYC, Intel Xeon).", "force constants on the learned potential PET-MAD, from which DFT's optimiser starts, 25 runs (151 to 153 atoms): 36 to 262 s each on 8 vCPUs (AMD EPYC, Intel Xeon).", "r²SCAN relaxations of forms, paths and saddles in the DFT code, 34 runs (151 to 153 atoms): 14 to 218 s each on one H100.", "r²SCAN single point, with a search for lower electronic states, in the DFT code, 34 runs (127 to 153 atoms): 33 to 54 s each on one H100.", "PBEsol stresses of the perfect crystal, for its lattice, in the DFT code (1 atoms): 5 s on 16 vCPUs (AMD EPYC).", "PBEsol single point, with a search for lower electronic states, in the DFT code, 13 runs (127 to 153 atoms): 21 to 39 s each on one H100.", "RPBE stresses of the perfect crystal, for its lattice, in the DFT code (1 atoms): 4 s on 16 vCPUs (AMD EPYC).", "RPBE single point, with a search for lower electronic states, in the DFT code, 13 runs (127 to 153 atoms): 16 to 30 s each on one H100.", "r²SCAN single point, with a search for lower electronic states, in the DFT code (152 atoms): 46 s on one H200.", "PBEsol single point, with a search for lower electronic states, in the DFT code (152 atoms): 27 s on one H200.", "RPBE single point, with a search for lower electronic states, in the DFT code (152 atoms): 24 s on one H200.", "r²SCAN relaxations of forms, paths and saddles in the DFT code, 10 runs (127 to 128 atoms): 227 to 2,039 s each on 8 vCPUs (AMD EPYC, AMD EPYC 9755, Intel Xeon, Intel Xeon 6975P-C).", "r²SCAN single point, with a search for lower electronic states, in the DFT code (128 atoms): 265 s on 16 vCPUs (AMD EPYC).", "PBEsol single point, with a search for lower electronic states, in the DFT code (128 atoms): 143 s on 16 vCPUs (AMD EPYC).", "RPBE single point, with a search for lower electronic states, in the DFT code (128 atoms): 108 s on 16 vCPUs (AMD EPYC)."]}